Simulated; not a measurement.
{"formula": "Rb2BiWO4(PO4)", "space_group": "Ibca", "property": "band gap under pressure", "method": {"name": "r²SCAN, from cells of slightly less and more volume with the shape and atoms relaxed, at 0 K", "program": "dft", "known_error": "In our tests of r²SCAN on nine mostly stiff crystals without moments, the gap's dE/d ln V was on average 1.0 eV from the measured one and its dE/dP 7 meV per GPa, though a soft crystal's error per GPa can be many times that."}, "notes": ["The slopes leave out spin–orbit coupling, which can change them.", "The remaining notes are on the crystal's structure and ground state.", "With spin–orbit coupling a gap in r²SCAN is usually too narrow, so it needn't be nearer the real one than the gap without."], "caution": "Some of these results are doubtful; see the notes after them.", "structure": {"cell": {"a": 7.1, "b": 12.523, "c": 20.531}, "sites": [["Rb", "16f", 0.0342, 0.082, 0.1575], ["Bi", "8d", 0.25, 0.3319, 0], ["W", "8e", 0, 0.25, 0.3371], ["P", "8d", 0.25, 0.073, 0], ["O", "16f", 0.0618, 0.1392, 0.7881], ["O", "16f", 0.0813, 0.15, 0.0099], ["O", "16f", 0.2017, 0.2166, 0.3859], ["O", "16f", 0.2245, 0.0007, 0.5593]], "relaxed_in": "r²SCAN", "starting_structure": "a calculated one from the Materials Project"}, "values": {"gap_slope_with_pressure_meV_per_GPa": -6.3, "gap_slope_with_log_volume_eV": 0.31, "least_direct_gap_slope_with_log_volume_eV": null, "hydrostatic_bulk_modulus_GPa": 49.8}, "ground_state": {"method": "r²SCAN", "program": "dft", "energy_above_hull_meV_per_atom": 0, "band_gap_eV": 4.44, "band_gap_with_spin_orbit_eV": 3.9, "magnetic_order": "none"}, "notes_on_the_results": {"notes": ["With 2% less and more volume (steps of 0.02 in ln V), and the shape and atoms relaxed, the pressure changes by +1.06 and −0.93 GPa, which is a bulk modulus of 49.8 GPa. Each 1% of volume changes a by 0.26%, b by 0.27% and c by 0.47%.", "The r²SCAN gap changes by −8 meV when squeezed and by +5 meV when stretched, so dE/d ln V is 0.31 eV and dE/dP is −6.3 meV per GPa.", "The least direct gap changes by −15 meV when squeezed and by +1 meV when stretched. Those make no single slope. The squeezed side alone gives a dE/d ln V of 0.73 eV and the stretched side 0.06, and neither counts as a result.", "A slope of under 1 eV in the volume is within the method's error, so even its sign is unsure.", "The remaining notes are on the crystal's structure and ground state.", "The ground state's band edges weren't searched for again with spin–orbit coupling, so its gap with that may be too wide.", "Without spin–orbit coupling, a wide gap in r²SCAN of an oxide of Bi is typically within about 10% of the measured edge of absorption."]}, "run_times": {"this_property": ["r²SCAN relaxation in a fixed cell, 6 runs (52 atoms, 48 k-points): from 64 s (4 steps) to 3.2 min (7 steps) on 16 vCPUs (Intel Xeon), summing to 9.8 min.", "r²SCAN single point with band energies, 3 runs (52 atoms, 16 k-points, bands at 24 k-points): 24 to 33 s each on 16 vCPUs (Intel Xeon), summing to 83 s.", "Together these used 3.0 vCPU-hours."]}}